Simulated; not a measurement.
{"formula": "Ba3Zn4Si4", "space_group": "Immm", "property": "electric field gradients and quadrupole couplings", "method": {"name": "r²SCAN", "program": "dft", "known_error": "In our tests on 74 crystals, 83 quadrupole couplings of various elements lay typically 10% from the measured ones, and within 25% four times in five, though small ones can be far off."}, "notes": ["The gradients are for atoms at rest. Vzz is the tensor's principal value of largest size. A coupling is the size of eQVzz/h, for the isotope's tabulated quadrupole moment Q (Stone, IAEA, INDC(NDS)-0833, 2021). A site's number counts its element's sites in the structure's order."], "caution": "Some of these results are doubtful; see the notes after them.", "structure": {"cell": {"a": 4.372, "b": 4.797, "c": 25.016}, "sites": [["Ba", "2a", 0, 0, 0], ["Ba", "4j", 0.5, 0, 0.152], ["Zn", "4i", 0, 0, 0.2527], ["Zn", "4j", 0.5, 0, 0.4035], ["Si", "4i", 0, 0, 0.4509], ["Si", "4j", 0.5, 0, 0.3033]], "relaxed_in": "r²SCAN", "starting_structure": "a calculated one from the Open Quantum Materials Database"}, "values": {"sites": {"Ba1": {"Vzz_1e21_V_per_m2": 3.9, "asymmetry": 0.69, "isotope": "137Ba", "quadrupole_coupling_size_MHz": 22.3, "highest_NQR_line_MHz": 12.0}, "Ba2": {"Vzz_1e21_V_per_m2": -4.45, "asymmetry": 0.28, "isotope": "137Ba", "quadrupole_coupling_size_MHz": 25.4, "highest_NQR_line_MHz": 12.9}, "Zn1": {"Vzz_1e21_V_per_m2": 3.48, "asymmetry": 0.48, "Vzz_axis": "along b", "isotope": "67Zn", "quadrupole_coupling_size_MHz": 10.3, "highest_NQR_line_MHz": 2.96}, "Zn2": {"Vzz_1e21_V_per_m2": 9.04, "asymmetry": 0.05, "Vzz_axis": "along b", "isotope": "67Zn", "quadrupole_coupling_size_MHz": 26.7, "highest_NQR_line_MHz": 7.99}, "Si1": {"Vzz_1e21_V_per_m2": 2.08, "asymmetry": 0.74}, "Si2": {"Vzz_1e21_V_per_m2": 0.6, "asymmetry": 0.81}}}, "ground_state": {"method": "r²SCAN", "program": "dft", "energy_above_hull_meV_per_atom": 28, "magnetic_order": "none"}, "notes_on_the_results": {"notes": ["At Ba1, Ba2, Si1 and Si2, a coarser mesh of k-points may change the gradient by up to a quarter, or by 0.04 × 10²¹ V/m² where it is small.", "Where the asymmetry is near 1, Vzz's sign and axis say little."]}, "run_times": {"this_property": ["r²SCAN single point with electric field gradients, 2 runs (11 atoms): 13 s (432 k-points) and 16 s (768 k-points) on 16 vCPUs (AMD EPYC)."]}}